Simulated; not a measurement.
{"series": "Competing phases: rutile TiO₂ with n times 1 Sn for Ti, in the lowest arrangement found, stress-free", "what_changes": "the share", "about": "These values are gathered from the members' own records, and the series may have further members that aren't given here. A pair of members is compared in the methods that have both. The methods disagree on it if two put it in opposite orders, each by more than any stated margin, and it's otherwise too close to tell if one is within that margin. Signs are counted likewise. A percentage is null where the mean size is within the margin. Agreement between methods doesn't show that they're right.", "quantities": [{"quantity": "the anatase phase's energy over the rutile one's, in meV per formula unit", "methods_and_checks": [{"for": ["n = 0"], "about": "DFT in VASP at 0 K, in small ordered cells, from structures that the learned potential PET-MAD proposed. Each functional has its own relaxations, but for HSE06, which is on the r²SCAN+rVV10 structures. Of the checks against measurements that bear on such cells, r²SCAN+rVV10 passed none and missed 1, as the members' records say. Every method here puts undoped anatase, brookite and α-PbO₂-type TiO₂ below rutile, though all three are measured to lie above it."}, {"for": ["n = 1 in 16 formula units, Ti₁₅SnO₃₂", "n = 1 in 8 formula units, Ti₇SnO₁₆"], "about": "DFT in VASP at 0 K, in small ordered cells, from structures that the learned potential PET-MAD proposed. Each functional has its own relaxations, but for HSE06, which is on the r²SCAN+rVV10 structures. Of the checks against measurements that bear on such cells, r²SCAN+rVV10 passed none and missed 1, as the members' records say. A doped cell is one arrangement in one shape of cell, either of which can decide the sign of a change. Every method here puts undoped anatase, brookite and α-PbO₂-type TiO₂ below rutile, though all three are measured to lie above it."}], "members": [{"member": "n = 0", "r²SCAN+rVV10": -4.3, "PBEsol": -62.8, "LDA": -34.6, "HSE06": -91.3}, {"member": "n = 1 in 16 formula units, Ti₁₅SnO₃₂", "r²SCAN+rVV10": 13.9, "PBEsol": -47.3, "LDA": -17.8, "HSE06": -77.4}, {"member": "n = 1 in 8 formula units, Ti₇SnO₁₆", "r²SCAN+rVV10": 29.7, "PBEsol": -33.6, "LDA": -3.5, "HSE06": -59.7}], "agreement": {"margin": 1.5, "all methods": {"on_each_member's_sign": {"agree": 1, "disagree": 2}, "on_each_pair's_order": {"agree": 3, "disagree": 0}}, "PBEsol against r²SCAN+rVV10": {"on_each_member's_sign": {"agree": 1, "disagree": 2}, "on_each_pair's_order": {"agree": 3, "disagree": 0}, "mean_difference": -61.0, "mean_absolute_difference_as_percent_of_the_mean_size": 382.0, "mean_absolute_difference_in_changes_between_members_as_percent_of_their_mean_size": 14.1}, "LDA against r²SCAN+rVV10": {"on_each_member's_sign": {"agree": 1, "disagree": 2}, "on_each_pair's_order": {"agree": 3, "disagree": 0}, "mean_difference": -31.7, "mean_absolute_difference_as_percent_of_the_mean_size": 198.7, "mean_absolute_difference_in_changes_between_members_as_percent_of_their_mean_size": 8.5}, "HSE06 against r²SCAN+rVV10": {"on_each_member's_sign": {"agree": 1, "disagree": 2}, "on_each_pair's_order": {"agree": 3, "disagree": 0}, "mean_difference": -89.2, "mean_absolute_difference_as_percent_of_the_mean_size": 558.9, "mean_absolute_difference_in_changes_between_members_as_percent_of_their_mean_size": 12.6}}}, {"quantity": "the brookite phase's energy over the rutile one's, in meV per formula unit", "methods_and_checks": [{"for": ["n = 0"], "about": "DFT in VASP at 0 K, in small ordered cells, from structures that the learned potential PET-MAD proposed. Each functional has its own relaxations, but for HSE06, which is on the r²SCAN+rVV10 structures. Of the checks against measurements that bear on such cells, r²SCAN+rVV10 passed none and missed 1, as the members' records say. Every method here puts undoped anatase, brookite and α-PbO₂-type TiO₂ below rutile, though all three are measured to lie above it."}, {"for": ["n = 1 in 16 formula units, Ti₁₅SnO₃₂", "n = 1 in 8 formula units, Ti₇SnO₁₆"], "about": "DFT in VASP at 0 K, in small ordered cells, from structures that the learned potential PET-MAD proposed. Each functional has its own relaxations, but for HSE06, which is on the r²SCAN+rVV10 structures. Of the checks against measurements that bear on such cells, r²SCAN+rVV10 passed none and missed 1, as the members' records say. A doped cell is one arrangement in one shape of cell, either of which can decide the sign of a change. Every method here puts undoped anatase, brookite and α-PbO₂-type TiO₂ below rutile, though all three are measured to lie above it."}], "members": [{"member": "n = 0", "r²SCAN+rVV10": -15.7, "PBEsol": -41.3, "LDA": -31.4, "HSE06": -40.8}, {"member": "n = 1 in 16 formula units, Ti₁₅SnO₃₂", "r²SCAN+rVV10": -4.5, "PBEsol": -30.8, "LDA": -20.4, "HSE06": -31.5}, {"member": "n = 1 in 8 formula units, Ti₇SnO₁₆", "r²SCAN+rVV10": 5.5, "PBEsol": -20.7, "LDA": -10.2, "HSE06": -19.4}], "agreement": {"margin": 1.5, "all methods": {"on_each_member's_sign": {"agree": 2, "disagree": 1}, "on_each_pair's_order": {"agree": 3, "disagree": 0}}, "PBEsol against r²SCAN+rVV10": {"on_each_member's_sign": {"agree": 2, "disagree": 1}, "on_each_pair's_order": {"agree": 3, "disagree": 0}, "mean_difference": -26.0, "mean_absolute_difference_as_percent_of_the_mean_size": 303.9, "mean_absolute_difference_in_changes_between_members_as_percent_of_their_mean_size": 3.3}, "LDA against r²SCAN+rVV10": {"on_each_member's_sign": {"agree": 2, "disagree": 1}, "on_each_pair's_order": {"agree": 3, "disagree": 0}, "mean_difference": -15.8, "mean_absolute_difference_as_percent_of_the_mean_size": 184.0, "mean_absolute_difference_in_changes_between_members_as_percent_of_their_mean_size": 0.9}, "HSE06 against r²SCAN+rVV10": {"on_each_member's_sign": {"agree": 2, "disagree": 1}, "on_each_pair's_order": {"agree": 3, "disagree": 0}, "mean_difference": -25.7, "mean_absolute_difference_as_percent_of_the_mean_size": 299.6, "mean_absolute_difference_in_changes_between_members_as_percent_of_their_mean_size": 9.9}}}, {"quantity": "the α-PbO₂-type phase's energy over the rutile one's, in meV per formula unit", "methods_and_checks": [{"for": ["n = 0"], "about": "DFT in VASP at 0 K, in small ordered cells, from structures that the learned potential PET-MAD proposed. Each functional has its own relaxations, but for HSE06, which is on the r²SCAN+rVV10 structures. Of the checks against measurements that bear on such cells, r²SCAN+rVV10 passed none and missed 1, as the members' records say. Every method here puts undoped anatase, brookite and α-PbO₂-type TiO₂ below rutile, though all three are measured to lie above it."}, {"for": ["n = 1 in 16 formula units, Ti₁₅SnO₃₂", "n = 1 in 8 formula units, Ti₇SnO₁₆"], "about": "DFT in VASP at 0 K, in small ordered cells, from structures that the learned potential PET-MAD proposed. Each functional has its own relaxations, but for HSE06, which is on the r²SCAN+rVV10 structures. Of the checks against measurements that bear on such cells, r²SCAN+rVV10 passed none and missed 1, as the members' records say. A doped cell is one arrangement in one shape of cell, either of which can decide the sign of a change. Every method here puts undoped anatase, brookite and α-PbO₂-type TiO₂ below rutile, though all three are measured to lie above it."}], "members": [{"member": "n = 0", "r²SCAN+rVV10": -26.6, "PBEsol": -22.4, "LDA": -28.5, "HSE06": -6.2}, {"member": "n = 1 in 16 formula units, Ti₁₅SnO₃₂", "r²SCAN+rVV10": -29.5, "PBEsol": -25.8, "LDA": -32.2, "HSE06": -11.3}, {"member": "n = 1 in 8 formula units, Ti₇SnO₁₆", "r²SCAN+rVV10": -32.7, "PBEsol": -28.5, "LDA": -35.6, "HSE06": -12.3}], "agreement": {"margin": 1.5, "all methods": {"on_each_member's_sign": {"agree": 3, "disagree": 0}, "on_each_pair's_order": {"agree": 2, "disagree": 0, "too_close_to_tell": 1}}, "PBEsol against r²SCAN+rVV10": {"on_each_member's_sign": {"agree": 3, "disagree": 0}, "on_each_pair's_order": {"agree": 3, "disagree": 0}, "mean_difference": 4.03, "mean_absolute_difference_as_percent_of_the_mean_size": 13.6, "mean_absolute_difference_in_changes_between_members_as_percent_of_their_mean_size": 8.2}, "LDA against r²SCAN+rVV10": {"on_each_member's_sign": {"agree": 3, "disagree": 0}, "on_each_pair's_order": {"agree": 3, "disagree": 0}, "mean_difference": -2.5, "mean_absolute_difference_as_percent_of_the_mean_size": 8.4, "mean_absolute_difference_in_changes_between_members_as_percent_of_their_mean_size": 16.4}, "HSE06 against r²SCAN+rVV10": {"on_each_member's_sign": {"agree": 3, "disagree": 0}, "on_each_pair's_order": {"agree": 2, "disagree": 0, "too_close_to_tell": 1}, "mean_difference": 19.7, "mean_absolute_difference_as_percent_of_the_mean_size": 66.4, "mean_absolute_difference_in_changes_between_members_as_percent_of_their_mean_size": 36.1}}}, {"quantity": "its energy over the compounds into which it could split, in meV per formula unit", "methods_and_checks": ["DFT in VASP at 0 K, in small ordered cells, from structures that the learned potential PET-MAD proposed. Each functional has its own relaxations, but for HSE06, which is on the r²SCAN+rVV10 structures. For such cells it has no check against measurements. A doped cell is one arrangement in one shape of cell, either of which can decide the sign of a change."], "members": [{"member": "n = 1 in 16 formula units, Ti₁₅SnO₃₂", "r²SCAN+rVV10": 20.3, "PBEsol": 21.5, "LDA": 23.2, "HSE06": 21.1}, {"member": "n = 1 in 8 formula units, Ti₇SnO₁₆", "r²SCAN+rVV10": 38.9, "PBEsol": 40.0, "LDA": 43.6, "HSE06": 38.3}], "agreement": {"margin": 1.5, "all methods": {"on_each_member's_sign": {"agree": 2, "disagree": 0}, "on_each_pair's_order": {"agree": 1, "disagree": 0}}, "PBEsol against r²SCAN+rVV10": {"on_each_member's_sign": {"agree": 2, "disagree": 0}, "on_each_pair's_order": {"agree": 1, "disagree": 0}, "mean_difference": 1.15, "mean_absolute_difference_as_percent_of_the_mean_size": 3.9, "mean_absolute_difference_in_changes_between_members_as_percent_of_their_mean_size": 0.5}, "LDA against r²SCAN+rVV10": {"on_each_member's_sign": {"agree": 2, "disagree": 0}, "on_each_pair's_order": {"agree": 1, "disagree": 0}, "mean_difference": 3.8, "mean_absolute_difference_as_percent_of_the_mean_size": 12.8, "mean_absolute_difference_in_changes_between_members_as_percent_of_their_mean_size": 9.7}, "HSE06 against r²SCAN+rVV10": {"on_each_member's_sign": {"agree": 2, "disagree": 0}, "on_each_pair's_order": {"agree": 1, "disagree": 0}, "mean_difference": 0.1, "mean_absolute_difference_as_percent_of_the_mean_size": 2.4, "mean_absolute_difference_in_changes_between_members_as_percent_of_their_mean_size": 7.5}}}]}